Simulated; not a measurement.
{"property": "core-level binding energies and their shifts (XPS)", "surface": "amorphous HfO₂ with 6.7 OH per nm²", "species": "Hhfac (hexafluoroacetylacetone (enol)), adsorbed whole. 2 of its O are each bonded to 1 Hf of the surface; 1 of its C is bonded to 1 O of the surface; 1 of its F is bonded to 1 Hf of the surface. Within the slab 1 Hf–O and 1 O–H bonds opened and 2 Hf–O and 1 O–H bonds formed.", "structure_from": "r²SCAN+rVV10 in our DFT code relaxed it, after a search with a learned potential. It's the lowest structure found in which the adsorbate stays whole, but the search also met a lower product of a reaction. In that functional it lies at -1.44 eV from the clean slab and the free adsorbate.", "series": ["Core levels after adsorption of the β-diketones on amorphous HfO₂ with 6.7 OH per nm², changing the end groups", "Core levels after adsorption of Hhfac on hydroxylated amorphous oxides, changing the oxide", "Core levels after adsorption of Hhfac on hydroxylated HfO₂, changing its form and face"], "slab": "The slab was cut from a glass that the learned potential PET-MAD-S 1.6 quenched from the melt, and that r²SCAN+rVV10 relaxed to zero stress. Its lower part is held, and carries three split water molecules. That potential placed the water, and annealed the slab, and r²SCAN+rVV10 then chose among several forms. Here its cell has 65 O, 28 Hf, 16 H, 5 C and 6 F in all, on 1.19 nm², which makes 0.84 of the added species per nm². This is one patch of 1.2 nm² of one glass, whose sites differ from each other and from other patches'.", "definition": "A binding energy is the energy that takes one electron out of that atom's core shell, with the other electrons relaxed and the nuclei held, as in the main line of an X-ray photoelectron spectrum (XPS). It counts from the clean face's vacuum level, with the substrate's own lines held where they are on the clean face, as spectra are aligned in practice. A measured spectrum counts from the sample's Fermi level, and so lies several eV lower, so it's the distances between the lines here, the substrate's included, that compare with one. A shift is this line less the other, so that a positive one is a higher binding energy. Its initial-state part is the change in the depth of the shell's Kohn–Sham level without a hole, and its final-state part is the rest, which is negative where the hole is better screened. Satellites, multiplets and vibrations are left out.", "method": "Plane-wave PAW DFT in VASP 6.6.1, in r²SCAN, HSE06 and PBEsol, all on that one structure, with a cutoff of 450 eV, real-space projectors, Gaussian smearing of 0.05 eV, the Γ point, and the Coulomb kernel cut off across the vacuum. The PAW files are O, Hf_sv_GW, H, C and F. Each energy is the difference of two self-consistent total energies, with and without the hole (ΔSCF). The hole is spherical and has no spin, and the rest of the core is frozen. The runs have no spin. The electron leaves the slab. Our own classical correction turns the thin slab, with a hole in every cell, into a thick solid with one hole. It treats the hole as a charge in a layered dielectric (after Komsa and Pasquarello, Phys. Rev. Lett. 110, 095505, 2013), whose permittivity is the slab's own answer to a field in r²SCAN. With a hole the bands' fillings are held, with few or no empty bands, so VASP's warnings of too few bands and of their order are expected. The energy is minimised until a step gains under 3 meV, or for at most 16 steps (twice, if those still gain over 30), in PBEsol from the ground state's orbitals, and then in each other functional from the last one's. That aims at the state which grows out of the ground state, though where the hole pulls an empty level down, electrons can drift into it. Charges are Bader's, from critic2, and count the hole's own. They're only a rough guide to a shift, since a hole makes its atom's basin swell, and the border between two atoms of one element moves easily. So a species' gain of Bader electrons overstates what the hole draws from the slab, most of all where its atom is bonded to the surface. A bond here is a distance within about 0.4 Å of the sum of two covalent radii.", "scale": "The calculation gives only differences, so each functional is made to match one measured line of each element, which no shift depends on: F 1s at 694.31 eV in HF gas (as given by Beach, 1985); O 1s at 539.9 eV in H2O gas (as given by Ozaki et al., 2016); C 1s at 290.84 eV in CH4 gas (as given by Wang and Chong, 2025); Hf 4f7/2 at 14.2 eV from the Fermi level in hafnium (as given by the X-Ray Data Booklet), with HSE06 made to match r²SCAN on HfCl4 gas instead. ", "known_errors": "Our lab check was on OH, water and small molecules on oxides, half of them on TiO₂. r²SCAN missed 14 measured shifts between two lines of one element in one sample by 0.30 eV on average, or 11% of their mean size (HSE06 by 0.31 eV and PBEsol by 0.29 eV), and by 1.1 at most, and had the right sign in 14 of the 14 of 0.2 eV or more. It missed 4 distances between lines of unlike elements by 0.34 eV on average, or 0.16% (HSE06 by 0.26 eV and PBEsol by 0.53 eV), and by 0.5 at most. That met our own marks. It had no case like this one, with such a species on this sort of substrate, so these values' errors may be larger. A transition metal's own line in a compound is less sure: r²SCAN missed 6 measured shifts of Ti, Cr, Fe and Co between gases by 0.45 eV on average, or 18% (HSE06 by 0.30 eV). The scale of Hf is set in a metallic crystal, and carries over to other materials less well. On such scales r²SCAN's binding energies of gases were off from measurements by -0.1 to +0.1 eV for Sn, -1.2 to -0.3 eV for Ti, -1.1 to -0.3 eV for Cr, +0.3 to +0.4 eV for Fe and +0.2 to +0.9 eV for Co (at most 0.3%), and no other element was tested. A distance between such a line and another element's has that error too, and shifts between like compounds should be surer. On the molecules by which we chose the PAW files, r²SCAN's shifts differed on average from those of all-electron PySCF, whose whole core relaxes, by 0.03 eV for F (3%; 8 molecules; 0.01 eV in the final-state part alone), 0.03 eV for O (2%; 8 molecules; 0.05 eV in the final-state part alone), 0.05 eV for C (1%; 10 molecules; 0.03 eV in the final-state part alone) and 0.04 eV for Hf (2%; 3 molecules; 0.25 eV in the final-state part alone). In tests on a few insulators and semiconductors, a line moved by 0.03 eV on average and 0.16 at most with the holes twice as far apart, at the same coverage (21 holes, in PBEsol); by 0.03 eV on average and 0.10 at most with a thicker slab (9 holes, in PBEsol); by 0.01 eV on average and 0.08 at most with a finer k-mesh (15 holes, in PBEsol); by 0.03 eV on average and 0.13 at most with a cutoff of 600 eV and exact projectors (9 holes, in r²SCAN). Between our thin slabs of one compound, the distance of the substrate's own lines from each other varies by up to about 0.4 eV (0.7 in SrTiO₃). No shift of a surface species from a free molecule was checked against measurements, and such a one also has the error of the face's vacuum level. The lines are for this coverage, and include the field of the species in the other cells. In three PBEsol tests outside metals, a quarter of the coverage moved a line by 0.14 to 0.37 eV, or 14 to 27% of the species' change to the vacuum level. A line also depends on its structure: bonds 0.02 Å shorter moved one molecule's Hf 4f by 0.22 eV.", "not_calculated": "The lines of 3 further sorts of atom in or beside the species.", "substrate": {"about": "Its own lines are of a hole on one atom near the clean slab's middle, which is only 6 Å under its outermost atoms, moved by their initial-state shifts to the mean of that element's atoms there.", "binding_energy_eV": {"Hf 4f7/2": {"r²SCAN": 20.53, "HSE06": 20.5, "PBEsol": 20.19}, "O 1s": {"r²SCAN": 534.35, "HSE06": 534.35, "PBEsol": 534.51}}, "standard_deviation_of_those_atoms'_levels_in_r²SCAN_eV": {"Hf": 0.2, "O": 0.3}, "electronic_permittivity_in_the_slab's_middle_in_r²SCAN": 4.4, "change_of_the_vacuum_level_from_the_clean_face's_in_r²SCAN_eV": 0.19}, "lines": [{"line": "F 1s", "atom": "F1", "which_is": "F in Hhfac, bonded to C, and to Hf of the surface", "atoms_like_it_with_itself": 1, "bond_lengths_ang": {"C": [1.38], "surface Hf": [2.46]}, "height_over_the_clean_face's_outermost_heavy_atom_ang": 0.1, "binding_energy_eV": {"r²SCAN": 693.21, "HSE06": 693.26, "PBEsol": 693.07}, "shifts": [{"from": "free Hhfac's F bonded to C (the one at 694.41 eV in r²SCAN, 1.32 Å from its heavy neighbour)", "eV": {"r²SCAN": -1.19, "HSE06": -1.21, "PBEsol": -1.29}, "initial-state_part_in_r²SCAN_eV": 0.22, "final-state_part_in_r²SCAN_eV": -1.41}], "in_r²SCAN": {"bader_charge_without_and_with_the_hole_e": [-0.67, 0.04], "species'_gain_of_bader_electrons_with_the_hole": 0.14, "correction_for_the_hole's_images_already_included_eV": 2.91}}, {"line": "O 1s", "atom": "O2", "which_is": "O in Hhfac, bonded to H and C, and to Hf of the surface", "atoms_like_it_with_itself": 1, "bond_lengths_ang": {"H": [0.99], "C": [1.43], "surface Hf": [2.39]}, "hydrogen_bonds": ["donated to O, 1.78 Å from the H"], "height_over_the_clean_face's_outermost_heavy_atom_ang": -1.1, "binding_energy_eV": {"r²SCAN": 538.11, "HSE06": 538.18, "PBEsol": 538.05}, "shifts": [{"from": "the substrate's own line", "eV": {"r²SCAN": 3.76, "HSE06": 3.83, "PBEsol": 3.54}, "initial-state_part_in_r²SCAN_eV": 2.49, "final-state_part_in_r²SCAN_eV": 1.27}, {"from": "free Hhfac's O bonded to H and C", "eV": {"r²SCAN": -2.32, "HSE06": -2.23, "PBEsol": -2.34}, "initial-state_part_in_r²SCAN_eV": -1.07, "final-state_part_in_r²SCAN_eV": -1.25}], "in_r²SCAN": {"bader_charge_without_and_with_the_hole_e": [-1.25, -0.82], "species'_gain_of_bader_electrons_with_the_hole": 0.24, "correction_for_the_hole's_images_already_included_eV": 2.7}}, {"line": "C 1s", "atom": "C3", "which_is": "C in Hhfac, bonded to O and 2 C, and to O of the surface", "atoms_like_it_with_itself": 1, "bond_lengths_ang": {"O": [1.43], "C": [1.49, 1.54], "surface O": [1.39]}, "height_over_the_clean_face's_outermost_heavy_atom_ang": -0.6, "binding_energy_eV": {"r²SCAN": 293.52, "HSE06": 293.73, "PBEsol": 293.41}, "shifts": [{"from": "free Hhfac's C bonded to O and 2 C (the one at 294.33 eV in r²SCAN, 1.31, 1.36 and 1.52 Å from its heavy neighbours)", "eV": {"r²SCAN": -0.81, "HSE06": -0.75, "PBEsol": -0.85}, "initial-state_part_in_r²SCAN_eV": 0.18, "final-state_part_in_r²SCAN_eV": -0.99}], "in_r²SCAN": {"bader_charge_without_and_with_the_hole_e": [1.11, -0.03], "species'_gain_of_bader_electrons_with_the_hole": 0.66, "correction_for_the_hole's_images_already_included_eV": 2.77}}, {"line": "O 1s", "atom": "O4", "which_is": "O in Hhfac, bonded to C, and to Hf of the surface", "atoms_like_it_with_itself": 1, "bond_lengths_ang": {"C": [1.31], "surface Hf": [2.17]}, "hydrogen_bonds": ["accepted from O, 1.78 Å from the H"], "height_over_the_clean_face's_outermost_heavy_atom_ang": -1.1, "binding_energy_eV": {"r²SCAN": 536.63, "HSE06": 536.6, "PBEsol": 536.65}, "shifts": [{"from": "the substrate's own line", "eV": {"r²SCAN": 2.29, "HSE06": 2.25, "PBEsol": 2.14}, "initial-state_part_in_r²SCAN_eV": 1.45, "final-state_part_in_r²SCAN_eV": 0.84}, {"from": "free Hhfac's O bonded to C", "eV": {"r²SCAN": -2.27, "HSE06": -2.32, "PBEsol": -2.29}, "initial-state_part_in_r²SCAN_eV": -1.09, "final-state_part_in_r²SCAN_eV": -1.18}], "in_r²SCAN": {"bader_charge_without_and_with_the_hole_e": [-1.26, -0.74], "species'_gain_of_bader_electrons_with_the_hole": 0.21, "correction_for_the_hole's_images_already_included_eV": 2.75}}, {"line": "F 1s", "atom": "F5", "which_is": "F in Hhfac, bonded to C", "atoms_like_it_with_itself": 5, "bond_lengths_ang": {"C": [1.35]}, "height_over_the_clean_face's_outermost_heavy_atom_ang": -0.2, "binding_energy_eV": {"r²SCAN": 692.98, "HSE06": 693.03, "PBEsol": 692.88}, "shifts": [{"from": "free Hhfac's F bonded to C (the mean of 5 such atoms, at 694.50 eV in r²SCAN, which lie from 694.42 to 694.63)", "eV": {"r²SCAN": -1.52, "HSE06": -1.51, "PBEsol": -1.59}, "initial-state_part_in_r²SCAN_eV": -0.42, "final-state_part_in_r²SCAN_eV": -1.1}], "in_r²SCAN": {"bader_charge_without_and_with_the_hole_e": [-0.67, 0.06], "species'_gain_of_bader_electrons_with_the_hole": 0.12, "range_of_the_like_atoms'_initial-state_shifts_from_this_one_eV": [-0.1, 0.45], "correction_for_the_hole's_images_already_included_eV": 2.88}}, {"line": "C 1s", "atom": "C6", "which_is": "C in Hhfac, bonded to O and 2 C", "atoms_like_it_with_itself": 1, "bond_lengths_ang": {"O": [1.31], "C": [1.34, 1.51]}, "height_over_the_clean_face's_outermost_heavy_atom_ang": -0.2, "binding_energy_eV": {"r²SCAN": 291.87, "HSE06": 292.05, "PBEsol": 291.77}, "shifts": [{"from": "free Hhfac's C bonded to O and 2 C (the one at 294.47 eV in r²SCAN, 1.23, 1.43 and 1.54 Å from its heavy neighbours)", "eV": {"r²SCAN": -2.59, "HSE06": -2.68, "PBEsol": -2.59}, "initial-state_part_in_r²SCAN_eV": -1.29, "final-state_part_in_r²SCAN_eV": -1.3}], "in_r²SCAN": {"bader_charge_without_and_with_the_hole_e": [0.6, -0.46], "species'_gain_of_bader_electrons_with_the_hole": 0.23, "correction_for_the_hole's_images_already_included_eV": 2.83}}, {"line": "C 1s", "atom": "C7", "which_is": "C in Hhfac, bonded to 3 F and C", "atoms_like_it_with_itself": 1, "bond_lengths_ang": {"F": [1.33, 1.34, 1.35], "C": [1.54]}, "height_over_the_clean_face's_outermost_heavy_atom_ang": 0.4, "binding_energy_eV": {"r²SCAN": 297.12, "HSE06": 297.41, "PBEsol": 296.88}, "shifts": [{"from": "free Hhfac's C bonded to 3 F and C (the one at 299.11 eV in r²SCAN, 1.34, 1.34, 1.34 and 1.52 Å from its heavy neighbours)", "eV": {"r²SCAN": -1.99, "HSE06": -1.95, "PBEsol": -2.01}, "initial-state_part_in_r²SCAN_eV": -0.83, "final-state_part_in_r²SCAN_eV": -1.16}], "in_r²SCAN": {"bader_charge_without_and_with_the_hole_e": [1.84, 0.91], "species'_gain_of_bader_electrons_with_the_hole": 0.19, "correction_for_the_hole's_images_already_included_eV": 2.91}}, {"line": "C 1s", "atom": "C8", "which_is": "C in Hhfac, bonded to 3 F and C", "atoms_like_it_with_itself": 1, "bond_lengths_ang": {"F": [1.33, 1.34, 1.38], "C": [1.51]}, "height_over_the_clean_face's_outermost_heavy_atom_ang": 0.8, "doubt": "Its energy was slow to settle, probably as electrons drifted into a level that the hole pulls down. So every functional's value may include some or all of that transfer, and a measured line may be split, or lie higher. ", "binding_energy_eV": {"r²SCAN": 297.5, "HSE06": 297.84, "PBEsol": 297.22}, "shifts": [{"from": "free Hhfac's C bonded to 3 F and C (the one at 298.76 eV in r²SCAN, 1.32, 1.34, 1.35 and 1.54 Å from its heavy neighbours)", "eV": {"r²SCAN": -1.25, "HSE06": -1.21, "PBEsol": -1.33}, "initial-state_part_in_r²SCAN_eV": -0.08, "final-state_part_in_r²SCAN_eV": -1.17}], "in_r²SCAN": {"bader_charge_without_and_with_the_hole_e": [1.78, 0.83], "species'_gain_of_bader_electrons_with_the_hole": 0.18, "correction_for_the_hole's_images_already_included_eV": 2.96}}, {"line": "C 1s", "atom": "C9", "which_is": "C in Hhfac, bonded to H and 2 C", "atoms_like_it_with_itself": 1, "bond_lengths_ang": {"H": [1.08], "C": [1.34, 1.49]}, "height_over_the_clean_face's_outermost_heavy_atom_ang": 0.0, "binding_energy_eV": {"r²SCAN": 289.46, "HSE06": 289.56, "PBEsol": 289.46}, "shifts": [{"from": "free Hhfac's C bonded to H and 2 C", "eV": {"r²SCAN": -2.33, "HSE06": -2.27, "PBEsol": -2.35}, "initial-state_part_in_r²SCAN_eV": -0.92, "final-state_part_in_r²SCAN_eV": -1.41}], "in_r²SCAN": {"bader_charge_without_and_with_the_hole_e": [0.13, -1.19], "species'_gain_of_bader_electrons_with_the_hole": 0.21, "correction_for_the_hole's_images_already_included_eV": 2.83}}, {"line": "Hf 4f7/2", "atom": "Hf10", "which_is": "surface Hf bonded to 6 O, and to F of the species", "atoms_like_it_with_itself": 1, "bond_lengths_ang": {"O": [1.99, 1.99, 2.11, 2.14, 2.2, 2.25], "species F": [2.46]}, "height_over_the_clean_face's_outermost_heavy_atom_ang": -1.4, "binding_energy_eV": {"r²SCAN": 21.44, "HSE06": 21.48, "PBEsol": 21.04}, "shifts": [{"from": "the substrate's own line", "eV": {"r²SCAN": 0.91, "HSE06": 0.98, "PBEsol": 0.85}, "initial-state_part_in_r²SCAN_eV": 0.57, "final-state_part_in_r²SCAN_eV": 0.34}], "in_r²SCAN": {"bader_charge_without_and_with_the_hole_e": [2.66, 2.82], "correction_for_the_hole's_images_already_included_eV": 2.63}}, {"line": "O 1s", "atom": "O11", "which_is": "surface O bonded to 2 Hf, and to C of the species", "atoms_like_it_with_itself": 1, "bond_lengths_ang": {"Hf": [2.21, 2.37], "species C": [1.39]}, "hydrogen_bonds": ["accepted from O, 2.04 Å from the H"], "height_over_the_clean_face's_outermost_heavy_atom_ang": -1.8, "binding_energy_eV": {"r²SCAN": 536.41, "HSE06": 536.45, "PBEsol": 536.45}, "shifts": [{"from": "the substrate's own line", "eV": {"r²SCAN": 2.06, "HSE06": 2.1, "PBEsol": 1.94}, "initial-state_part_in_r²SCAN_eV": 1.44, "final-state_part_in_r²SCAN_eV": 0.62}], "in_r²SCAN": {"bader_charge_without_and_with_the_hole_e": [-1.26, -0.75], "correction_for_the_hole's_images_already_included_eV": 2.64}}, {"line": "O 1s", "atom": "O12", "which_is": "surface O bonded to 2 H and Hf", "atoms_like_it_with_itself": 1, "bond_lengths_ang": {"H": [0.97, 0.98], "Hf": [2.35]}, "hydrogen_bonds": ["donated to O, 1.78 Å from the H", "donated to O, 2.04 Å from the H"], "height_over_the_clean_face's_outermost_heavy_atom_ang": -3.0, "binding_energy_eV": {"r²SCAN": 537.36, "HSE06": 537.36, "PBEsol": 537.21}, "shifts": [{"from": "the substrate's own line", "eV": {"r²SCAN": 3.01, "HSE06": 3.01, "PBEsol": 2.7}, "initial-state_part_in_r²SCAN_eV": 1.43, "final-state_part_in_r²SCAN_eV": 1.58}], "in_r²SCAN": {"bader_charge_without_and_with_the_hole_e": [-1.42, null], "correction_for_the_hole's_images_already_included_eV": 2.5}}, {"line": "Hf 4f7/2", "atom": "Hf13", "which_is": "surface Hf bonded to 6 O, and to O of the species", "atoms_like_it_with_itself": 2, "bond_lengths_ang": {"O": [1.97, 2.04, 2.11, 2.21, 2.22, 2.3], "species O": [2.39]}, "height_over_the_clean_face's_outermost_heavy_atom_ang": -3.3, "binding_energy_eV": {"r²SCAN": 21.01, "HSE06": 21.03, "PBEsol": 20.63}, "shifts": [{"from": "the substrate's own line", "eV": {"r²SCAN": 0.48, "HSE06": 0.53, "PBEsol": 0.44}, "initial-state_part_in_r²SCAN_eV": 0.47, "final-state_part_in_r²SCAN_eV": 0.01}], "in_r²SCAN": {"bader_charge_without_and_with_the_hole_e": [2.61, 2.74], "range_of_the_like_atoms'_initial-state_shifts_from_this_one_eV": [0.0, 0.12], "correction_for_the_hole's_images_already_included_eV": 2.45}}], "agreement_of_the_functionals": {"shifts_whose_sign_they_agree_on": 15, "shifts_whose_sign_they_disagree_on": 0, "their_mean_span": "0.13 eV, or 7% of the shifts' mean size"}, "clean_face's_top_atoms'_binding_energies_in_r²SCAN_eV": ["O bonded to H and 2 Hf, 2.6 Å deep: 535.39", "O bonded to H and 2 Hf, 1.3 Å deep: 536.52", "Hf bonded to 6 O, 3.3 Å deep: 20.79", "O bonded to H and Hf, 1.5 Å deep: 535.20", "Hf bonded to 7 O, 3.3 Å deep: 20.74", "O bonded to 3 Hf, 3.4 Å deep: 534.43", "O bonded to 4 Hf, 3.5 Å deep: 533.94", "O bonded to 4 Hf, 3.2 Å deep: 534.44"], "structure": {"about": "In Å, with z along the outward normal. The atoms with lines are numbered, and the rest of the species and the slab's nearest atoms follow.", "cell_ang": [[11.045, 0.0, 0.0], [-0.301, 10.819, 0.0], [0.0, 0.0, 25.0]], "atoms": ["F1 0.00 0.00 0.00", "O2 2.11 4.50 -1.20", "C3 0.77 4.72 -0.76", "O4 1.55 1.89 -1.17", "F5 1.51 6.93 -0.33", "C6 0.65 2.28 -0.29", "C7 0.89 5.88 0.25", "C8 0.21 1.19 0.67", "C9 0.20 3.53 -0.08", "Hf10 -1.74 -0.77 -1.56", "O11 0.11 5.18 -1.89", "O12 -0.37 2.50 -3.08", "Hf13 1.72 5.37 -3.39", "F -0.33 6.29 0.64", "F 1.59 5.54 1.33", "F -0.93 1.46 1.32", "F 1.15 0.92 1.57", "H -0.54 3.70 0.69", "H 2.24 3.52 -1.27", "H -0.43 3.42 -2.77", "H -1.21 2.32 -3.56", "O 0.86 4.82 -5.07", "O -2.68 -0.50 -3.29", "O -2.58 -0.99 0.23", "O 2.67 6.95 -4.27", "O -0.03 -0.13 -2.62", "O 3.77 4.90 -3.28", "O -0.46 -2.48 -1.42", "Hf 1.54 1.14 -3.21", "O -2.69 1.21 -1.48", "O 0.29 7.06 -3.59", "O -2.94 -2.67 -1.67", "O 2.12 3.14 -3.75", "Hf -1.50 6.74 -2.66", "H 0.47 -2.30 -1.57", "H -0.15 -0.61 -3.51", "H -2.60 -0.47 1.03", "H -3.28 -2.69 -0.77", "O -2.81 2.42 -4.33", "H -2.76 1.81 -0.73", "O 0.99 1.23 -5.16", "O -1.69 5.23 -4.03", "O 3.60 1.22 -3.01"]}, "run_times": ["the ground state of a slab in VASP, in PBEsol and then r²SCAN and then HSE06, with its answer to a field (120 atoms): 2,184 s on 16 vCPUs (Intel Xeon).", "a core hole of a slab in VASP, in PBEsol and then r²SCAN and then HSE06, 13 runs (120 atoms): 1,251 to 2,222 s each on 16 vCPUs (AMD EPYC, Intel Xeon)."]}